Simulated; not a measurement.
{"property": "migration barrier of a dopant or an impurity", "host": "InGaAs2", "host_structure": "ordered zinc-blende", "guest": "Mn", "defect": "interstitial Mn", "charge": 2, "unpaired_electrons": 5, "choice_of_charge": "A rough first look in r²SCAN tried the charges +2, +1 and 0, and set aside 0, for which it had no lowest form that held its carriers. This one was taken as the lowest of the rest over part of the gap. It needn't be the stable one at a given Fermi level.", "definition": "The highest point of the lowest path that was found on which the guest can travel without end in at least one direction, counted from the defect's lowest form (a form is a relaxed local minimum), at a fixed charge and spin. As for diffusion in equilibrium, the path needn't pass through that form, though a guest that starts there has to get out of it first. The guest may take a host atom's site while that atom stays beside it (within 3.3 Å for the lowest form, unless the path has a lower one, and about 4.7 Å on the way, or 0.3 Å more in the larger cell). It leaves out the energy to form the defect, and any trapping at others.", "method": "Plane-wave PAW DFT in our DFT code, on the host's r²SCAN lattice, with the supercell fixed and all atoms free. Forms were relaxed from many starts and joined by climbing-image elastic bands, in r²SCAN at 420 eV, in 64 sites with 2×2×2 k-points. The search then went on from its low forms and hops in 144 sites with one mean-value k-point. In all it took 81 relaxations and 24 bands in r²SCAN. r²SCAN's barrier is from single points on the deciding structures, at 520 eV with 2×2×2 k-points. HSE06's adds to each of those the change from r²SCAN to HSE06 in the 64-site cell, where both relaxed the forms and the bands. HSE06 had no search of its own. The number of unpaired electrons was held, and a path on which it changes could be lower. A charged cell has a uniform background, and no correction, which would nearly cancel in a barrier. There is no zero-point, thermal, spin–orbit or added dispersion term.", "known_errors": "Against measured barriers of interstitials, r²SCAN missed 13 in covalent semiconductors, mostly silicon, by 0.11 eV on average (at worst 0.75 too low); 5 of H, Li and He in TiO₂, SnO₂ and In₂O₃ by 0.42 eV on average (at worst 1.15 too low); and 10 loosely measured ones, most in nitrides, by 0.43 eV on average (at worst 1.15 too low). HSE06 did about as well. None was of a halogen or in HfO₂, ZrO₂ or Al₂O₃, and a measured barrier can include trapping or be along a harder direction. The search can miss a lower form or path. A second one, with other random starts and twice the effort, moved 3 of 97 barriers by over 0.1 eV. VASP, on the same structures, came within 0.02 eV of 18 r²SCAN barriers of closed-shell defects in hosts with a gap, on average, and 0.11 at worst.", "migration_barrier_eV": {"r2SCAN": 0.73, "HSE06": 0.79}, "r2SCAN_barrier_is_for_travel": "within the (0 0 1) plane", "directions": {"about": "These are r²SCAN's as relaxed, and those by extent count from form A. Directions and planes are in the conventional cell, and stand for their equivalents, which together may span more dimensions than one path does. All but the lowest had a lighter search, and so are upper bounds.", "r2SCAN_barriers_by_extent_of_travel_eV": {"within the (0 0 1) plane": 0.73, "in all three dimensions": 0.88}}, "path": {"about": "Structures and energies here are r²SCAN's as relaxed, before the final single points, and energies count from form A. A letter stands for all of a form's copies by symmetry, and a hop may be taken either way. Up to five of the lowest forms are listed, with those on the path. Other atoms than those named may lie well off their sites.", "forms": {"A": {"r2SCAN_energy_eV": 0.0, "is": "Mn between the sites. Nearest to the guest are 4 As at 2.53 Å, 4 Ga at 3.04 Å and 2 In at 3.08 to 3.09 Å."}, "B": {"r2SCAN_energy_eV": 0.19, "is": "Mn between the sites. Nearest to the guest are 4 As at 2.61 Å, 2 Ga at 3.05 Å and 4 In at 3.07 Å."}, "C": {"r2SCAN_energy_eV": 0.6, "is": "Mn between the sites. Nearest to the guest are 2 Ga at 2.67 Å, 1 As at 2.69 Å, 2 In at 2.87 Å, 4 As at 2.89 to 2.91 Å and 1 As at 3.25 Å."}}, "hops": [{"hop": 1, "between": ["A", "C"], "largest_moves": "Mn by 2.4 Å", "r2SCAN_energies_along_it_eV": [0.0, 0.2, 0.59, 0.73, 0.66, 0.6], "is_the_highest": true}], "a_sequence_of_hops_that_repeats": [1, 1], "at_the_highest_saddle": "Nearest to the guest are 3 As at 2.46 to 2.49 Å, 2 Ga at 2.64 Å and 1 In at 2.76 Å."}, "r2SCAN_as_relaxed_by_sites_in_the_supercell_eV": {"64": 0.73, "144": 0.73, "64, for the larger cell's form and saddle": 0.73}, "structures": {"about": "The cells are the host's r²SCAN ones. The atoms are those within 4.5 Å of the guest, in Å from it, as r²SCAN relaxed them. The saddle needn't lie beside the lowest form.", "space_group": "P-4m2 (115)", "conventional_cell_ang": [[4.153, 0.0, 0.0], [0.0, 4.153, 0.0], [0.0, 0.0, 5.924]], "supercell_ang": [[12.458, 0.0, 11.847], [0.0, 12.458, 11.847], [0.0, -12.458, 11.847]], "lowest_form": ["Mn 0.00 0.00 0.00", "As -2.12 0.00 1.39", "As 0.00 -2.12 -1.39", "As 2.12 0.00 1.39", "As 0.00 2.12 -1.39", "Ga -2.15 -2.15 0.00", "Ga 2.15 -2.15 0.00", "Ga 2.15 2.15 0.00", "Ga -2.15 2.15 0.00", "In 0.00 0.00 3.08", "In 0.00 0.00 -3.09"], "highest_saddle": ["Mn 0.00 0.00 0.00", "As 0.99 0.00 2.25", "As -1.17 -2.11 -0.62", "As -1.17 2.11 -0.62", "Ga 1.05 2.27 0.84", "Ga 1.05 -2.27 0.84", "In -1.27 0.00 -2.46", "In 3.01 0.00 -2.20", "As 3.04 2.09 -0.60", "As 3.04 -2.09 -0.60", "As -3.21 0.00 2.13", "Ga -3.26 -2.08 0.78", "Ga -3.26 2.08 0.78", "As 0.95 0.00 -3.83", "In -1.18 0.00 3.78"]}, "warnings_in_any_run_including_those_set_aside": {"cutoff_below_recommended": "The cutoff of 420 eV is below the recommended 500 eV.", "changed_orbitals": "An atom's p, d or f electrons moved to other orbitals or atoms between two SCF runs.", "neb_end_point": "The last end point is at least 0.574 eV higher than another geometry on the same side of the energy maximum, so the barrier from this end point is underestimated."}, "run_times": ["a first look at one charge, with several r²SCAN relaxations side by side, in our DFT code (65 atoms): 3,879 s on 16 vCPUs (AMD EPYC).", "a stretch of the search, which is many r²SCAN relaxations and elastic bands, in our DFT code, 4 runs (65 to 145 atoms): 1,145 to 6,265 s each on 32 vCPUs (AMD EPYC).", "r²SCAN single point, in our DFT code, 2 runs (65 atoms): 102 to 145 s each on 16 vCPUs (AMD EPYC).", "r²SCAN single point, at the higher cutoff and on the finer mesh, in our DFT code, 4 runs (145 atoms): 487 to 562 s each on 16 vCPUs (AMD EPYC).", "relaxations in r²SCAN and then in HSE06, in our DFT code, 2 runs (65 atoms): 847 to 936 s each on 16 vCPUs (AMD EPYC).", "elastic bands in r²SCAN and then in HSE06, with their ends' relaxations, in our DFT code, 2 runs (65 atoms): 1,437 to 1,812 s each on 32 vCPUs (AMD EPYC).", "HSE06 single point, in our DFT code (65 atoms): 832 s on 16 vCPUs (AMD EPYC)."]}